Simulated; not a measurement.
{"series": "Binding of L, with a charge of −1, to give Ge(IV) with 5 × L, at a net charge of −1", "what_changes": "the ligand L", "about": "These values are gathered from the members' own records, and the series may have further members that aren't given here. A pair of members is compared in the methods that have both. The methods disagree on it if two put it in opposite orders, each by more than any stated margin, and it's otherwise too close to tell if one is within that margin. Signs are counted likewise. A percentage is null where the mean size is within the margin. Agreement between methods doesn't show that they're right.", "quantities": [{"quantity": "log₁₀ K of binding, with 12 outer waters", "methods_and_checks": ["Single points in def2-TZVPD and SMD water, with any CCSD(T) in a local approximation (DLPNO) and near its basis limit, on B3LYP-D4's structures and vibrations of the lowest forms that a learned potential proposed, at 25 °C. Any CCSD(T) has ωB97M-V's outer waters. All methods share their arrangements, which scatter by about 6 kJ/mol a solute, so small differences between members may be chance. Against 553 binding constants that were measured, or follow from measured constants, ωB97M-V's values with 12 outer waters were 2.5 powers of ten off on average (50% of their mean size), with a mean error of +1.8. The other methods' average misses were: PBE0-D3(BJ) 3.3, r²SCAN-D4 2.9, CCSD(T) 2.5 (on 131). Between like-charged cases that differ only in the ion or the ligand, the 2741 changes were off by 67% of their measured mean size, and 92% of the 1754 of a power of ten or more had the right sign. Within one oxidation state, the 2708 changes were off by 67% of their measured mean size, and 92% of the 1736 of a power of ten or more had the right sign. The check of ωB97M-V, whose marks were 2 powers of ten, 50% and 85%, was missed."], "members": [{"member": "chloride, as Cl⁻", "note": "[GeCl₄(H₂O)] + Cl⁻ ⇌ [GeCl₅(H₂O)]⁻. Its record lists a doubt.", "ωB97M-V": 0.4, "PBE0-D3(BJ)": -1.1, "r²SCAN-D4": -0.6}, {"member": "fluoride, as F⁻", "note": "[GeF₄(H₂O)₂] + F⁻ ⇌ [GeF₅(H₂O)]⁻ + H₂O.", "ωB97M-V": 1.0, "PBE0-D3(BJ)": 1.8, "r²SCAN-D4": 0.3, "CCSD(T)": 2.0}], "agreement": {"margin": 0.5, "all methods": {"on_each_member's_sign": {"agree": 0, "disagree": 0, "too_close_to_tell": 2}, "on_each_pair's_order": {"agree": 1, "disagree": 0}}, "PBE0-D3(BJ) against ωB97M-V": {"on_each_member's_sign": {"agree": 1, "disagree": 0, "too_close_to_tell": 1}, "on_each_pair's_order": {"agree": 1, "disagree": 0}, "mean_difference": -0.35, "mean_absolute_difference_as_percent_of_the_mean_size": 164.3, "mean_absolute_difference_in_changes_between_members_as_percent_of_their_mean_size": 383.3}, "r²SCAN-D4 against ωB97M-V": {"on_each_member's_sign": {"agree": 0, "disagree": 0, "too_close_to_tell": 2}, "on_each_pair's_order": {"agree": 1, "disagree": 0}, "mean_difference": -0.85, "mean_absolute_difference_as_percent_of_the_mean_size": 121.4, "mean_absolute_difference_in_changes_between_members_as_percent_of_their_mean_size": 50.0}}}, {"quantity": "log₁₀ K of binding, with no outer waters", "methods_and_checks": ["Single points in def2-TZVPD and SMD water, with any CCSD(T) in a local approximation (DLPNO) and near its basis limit, on B3LYP-D4's structures and vibrations of the lowest forms that a learned potential proposed, at 25 °C. Each species' form was chosen by ωB97M-V, allowing for outer waters, and so needn't be its lowest without them, or in another method. Against 553 binding constants that were measured, or follow from measured constants, ωB97M-V's values with no outer waters were 9.3 powers of ten off on average (185% of their mean size), with a mean error of +9.3. The other methods' average misses were: PBE0-D3(BJ) 10.0, r²SCAN-D4 10.1, LC-ωPBE-D3(BJ) 10.4, CCSD(T) 9.1 (on 188). Between like-charged cases that differ only in the ion or the ligand, the 2741 changes were off by 121% of their measured mean size, and 93% of the 1754 of a power of ten or more had the right sign. Within one oxidation state, the 2708 changes were off by 120% of their measured mean size, and 93% of the 1736 of a power of ten or more had the right sign. The check of ωB97M-V, whose marks were 2 powers of ten, 50% and 85%, was missed."], "members": [{"member": "chloride, as Cl⁻", "note": "[GeCl₄] + Cl⁻ + H₂O ⇌ [GeCl₅(H₂O)]⁻. Its record lists a doubt.", "ωB97M-V": 0.6, "PBE0-D3(BJ)": 0.4, "r²SCAN-D4": 2.1, "LC-ωPBE-D3(BJ)": -1.4, "CCSD(T)": -2.5}, {"member": "fluoride, as F⁻", "note": "[GeF₄(H₂O)₂] + F⁻ ⇌ [GeF₅(H₂O)]⁻ + H₂O.", "ωB97M-V": 21.1, "PBE0-D3(BJ)": 21.0, "r²SCAN-D4": 21.9, "LC-ωPBE-D3(BJ)": 20.4, "CCSD(T)": 22.1}], "agreement": {"margin": 0.5, "all methods": {"on_each_member's_sign": {"agree": 1, "disagree": 1}, "on_each_pair's_order": {"agree": 1, "disagree": 0}}, "PBE0-D3(BJ) against ωB97M-V": {"on_each_member's_sign": {"agree": 1, "disagree": 0, "too_close_to_tell": 1}, "on_each_pair's_order": {"agree": 1, "disagree": 0}, "mean_difference": -0.15, "mean_absolute_difference_as_percent_of_the_mean_size": 1.4, "mean_absolute_difference_in_changes_between_members_as_percent_of_their_mean_size": 0.5}, "r²SCAN-D4 against ωB97M-V": {"on_each_member's_sign": {"agree": 2, "disagree": 0}, "on_each_pair's_order": {"agree": 1, "disagree": 0}, "mean_difference": 1.15, "mean_absolute_difference_as_percent_of_the_mean_size": 10.6, "mean_absolute_difference_in_changes_between_members_as_percent_of_their_mean_size": 3.4}, "LC-ωPBE-D3(BJ) against ωB97M-V": {"on_each_member's_sign": {"agree": 1, "disagree": 1}, "on_each_pair's_order": {"agree": 1, "disagree": 0}, "mean_difference": -1.35, "mean_absolute_difference_as_percent_of_the_mean_size": 12.4, "mean_absolute_difference_in_changes_between_members_as_percent_of_their_mean_size": 6.3}, "CCSD(T) against ωB97M-V": {"on_each_member's_sign": {"agree": 1, "disagree": 1}, "on_each_pair's_order": {"agree": 1, "disagree": 0}, "mean_difference": -1.05, "mean_absolute_difference_as_percent_of_the_mean_size": 18.9, "mean_absolute_difference_in_changes_between_members_as_percent_of_their_mean_size": 20.0}}}, {"quantity": "the product's shortest bond from the centre to that ligand, in Å", "methods_and_checks": ["B3LYP-D4 in C-PCM water, with no outer waters. Each species' form was chosen by ωB97M-V, allowing for outer waters, and so needn't be its lowest without them, or in another method."], "members": [{"member": "chloride, as Cl⁻", "note": "In [GeCl₅(H₂O)]⁻.", "B3LYP-D4": 2.266}, {"member": "fluoride, as F⁻", "note": "In [GeF₅(H₂O)]⁻.", "B3LYP-D4": 1.8}]}]}